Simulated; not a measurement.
{"property": "capture of carriers at a defect's level", "host": "zinc-blende GaAs", "formula": "GaAs", "space_group": "F-43m", "defect": "Ga on a site of As next to N on a site of As", "symbol": "Ga_As–N_As", "level": "(-1/-2)", "series": ["Capture at the levels of Ga_As–N_As in zinc-blende GaAs", "Capture at the (-1/-2) level of Ga_As in zinc-blende GaAs, alone and with a neighbouring defect", "Capture at the (-1/-2) level of N_As in zinc-blende GaAs, alone and with a neighbouring defect"], "method": "Every value is calculated by DFT, and not measured, in our plane-wave PAW DFT code. Each is under its method's name: the screened hybrid HSE06; DD-r²SCAN, which is r²SCAN with a share of 1/ε∞ = 0.086 of unscreened exact exchange; the middle-range hybrid HISS; or plain r²SCAN, whose gap is too narrow. The cell has 216 sites, on r²SCAN's lattice, with one mean-value k-point and smooth cutoffs centred on 480 eV (HSE06 and HISS) and 510 eV (DD-r²SCAN and r²SCAN). The defect's runs and the band edges take large frozen cores for As. Each charge's start came from a search of many sites, shapes and spins in r²SCAN and HSE06, on an earlier build. HSE06 relaxed those starts. To find two states that a downhill path joins, one charge's structure is then given the other charge and relaxed. Each method relaxed both states at those spins, and followed each along the line through the minima, with closed shells kept unpolarised. Lower electronic states were searched for at both minima's structures, and not at the other points. The points take a looser SCF tolerance than the default, which moved a test's energy by under 0.2 meV. Where the carrier leaves its orbital on the defect, the difference of the two curves is extended as a straight line. Levels have Kumagai and Oba's correction (Phys. Rev. B 89, 195205), and count from that method's own band edges. The ions beyond the cell are added, as a second vibration that a point charge displaces, to the relaxation energies, Huang–Rhys factors, light, barriers and cross-sections. Cross-sections follow Alkauskas, Yan and Van de Walle (Phys. Rev. B 90, 075202), on each method's anharmonic curves. All take HSE06's electron–phonon coupling with the bands within 26 meV of the edge, uncorrected for the cell's charge, and a point charge's Sommerfeld factor at HSE06's harmonic mean mass. That analysis is by our own code. There is no spin–orbit coupling, dispersion term, vibrational entropy or narrowing of the gap by vibrations.", "lab_check": {"result": "This kind missed most of the marks that were set before it was compared with measurements. Only its levels passed. The figures are HSE06's, mostly for Si, Ge and GaN, and no gate oxide or silicon nitride was checked.", "levels": "Passed in HSE06 and DD-r²SCAN, and missed in the other two. 55 of 57 were found, and missed by 0.13 eV on average (10% of the gap), and by up to 0.67. DD-r²SCAN's missed by 0.13, HISS's by 0.18 and r²SCAN's by 0.28. Differences within a host missed by 0.14 eV, which is 90% of their mean size, though those over 0.2 eV had the right sign in 93% of pairs. The only three in oxides (Ga₂O₃ and ZnO) were all about 0.4 eV too shallow (34 to 71% of their depth). HSE06's gaps of GaN and AlN are 8% too narrow, and the other hybrids' 5 to 16% too wide. Oxides' gaps may be further off.", "relaxation_energies": "Missed. 20 were too large by 0.17 eV on average (53% of the measured mean), as an offset and not a factor, and the other hybrids' were larger still. In GaN about 0.07 eV of that comes from how the measured ones are defined. Changes within a host were good to 28%, and those over 0.1 eV had the right sign in 96% of pairs. Ten phonon energies were 37% too low, largely as they leave out the ions beyond the cell.", "light": "Missed. All 16 energies were too low, by 0.45 eV on average (17%; DD-r²SCAN's missed by 12% and HISS's by 11%) and by up to 1.3 in ZnO, though changes over 0.2 eV within a host all had the right sign. Ten widths in GaN were within 11% on average, but their order was unreliable.", "cross_sections": "Missed badly. 30 of 44 got a value. The 16 that release under three times their relaxation energy were off by a median factor of 10, and by up to 10⁵. The other 14 were off by a median factor of about 6,000, and by up to 10¹⁰ or more, nearly all too low, as were all 7 at attractive centres.", "barriers": "Missed. The cross-sections' own had a value for only 11, which missed by 0.02 eV on average, or as much as their size. Of the 16 classical barriers on the curves, 8 were under 0.1 eV, and the rest were 0.12 to 2.3 eV. So a high barrier or a small cross-section here doesn't show that the real capture is slow."}, "known_error": "A random sample, of 69 levels of 25 defects, was repeated in HSE06 in a cell about twice as large, at one k-point. In gaps over 2 eV the levels moved by 0.3% of the gap on average, the relaxation energies by 1.5% of their mean and the barriers by 5% of theirs. In narrower gaps those were 1.3%, 7% and 27%, the last mostly in a few cases. Cross-sections typically moved under twofold, but at worst by over 10⁵ (in Ge). By the later, fuller set of those repeats, about one in nine distances between the minima, and one in seven Huang–Rhys factors, moved by 10% or more. Searching 26 crossings in all coordinates changed their barriers by about 20% of their mean, and lowered 5 by over 0.1 eV. In a small cell, VASP's HSE06 repeated 172 sums of the two relaxation energies to 0.3% of their mean in the wider gaps, and to 0.5% in the narrower. In one more it ended in another electronic state, and was 55% higher. A barrier that rests on an extended curve is rough. Searching 61 defects again, with three times the random moves, found a lower state at 7 of their 183 stable charges (4%).", "definitions": "Q is the mass-weighted distance along the straight line from the higher charge's minimum (x = 0) to the lower's (x = 1). A charge's relaxation energy is its energy at the other's structure above its own minimum. Its phonon energy is from the cell's curvature along Q about that minimum, and its Huang–Rhys factor counts the phonons in its relaxation. A barrier on the curves is the least classical energy at which the two states meet, with the carrier at its band's edge. Tunnelling or a crossing off the line can make a real activation energy far lower, and a repulsive centre's field adds to it. Marcus's is (released − λ)²/4λ, for the mean relaxation energy λ, where the two are within twofold. A capture is inverted if it releases more than the final charge's relaxation energy. Light's energies are vertical ones, between the level and that band's edge. They're given where they lie in the gap and both charges keep the carrier on the defect, and don't show that it glows. A width is at half height, for a Gaussian. It takes one vibration along the line for all those in the cell, and so is narrower than they would give wherever soft and stiff ones both take part. A cross-section is for direct capture by many phonons alone, into one final structure, and is the coefficient over √(3kT/m), with the density-of-states mass. It leaves out capture through excited or hydrogen-like states, other vibrations, Auger capture and light, so a real one can be far larger. The carrier is taken to be in its band, though many oxides trap holes by themselves. A host's atom between the sites, with an empty site beside it, has sometimes just swung aside by about 1 Å, with its bonds whole. A small v is a vacancy.", "notes_with_values_in_HSE06_unless_they_name_another_method": ["Some of these results are doubtful; see the notes after them."], "band_gap_eV": {"HSE06": 1.35, "DD-r²SCAN": 1.35, "HISS": 1.72, "r²SCAN": 0.96}, "level_above_valence_band_eV": {"HSE06": 0.83, "DD-r²SCAN": 0.82, "HISS": 0.97, "r²SCAN": 0.64}, "distance_between_the_minima_u½Å": {"HSE06": 2.57, "DD-r²SCAN": 2.43, "HISS": 2.4, "r²SCAN": 2.35}, "longest_move_of_an_atom_Å": {"HSE06": 0.12, "DD-r²SCAN": 0.12, "HISS": 0.12, "r²SCAN": 0.11}, "part_of_each_relaxation_energy_from_ions_beyond_the_cell_eV": 0.01, "states": [{"charge": -1, "net_spin_μB": 1, "structure_in_HSE06": "One Ga lies on a 4-fold site of As, with 4 Ga at 2.39 to 2.50 Å. One N lies on a 4-fold site of As, with 4 Ga at 2.02 to 2.06 Å. Those two atoms are 3.96 Å apart.", "relaxation_energy_eV": {"HSE06": 0.19, "DD-r²SCAN": 0.18, "HISS": 0.23, "r²SCAN": 0.15}, "phonon_energy_meV": {"HSE06": 15, "DD-r²SCAN": 15, "HISS": 18, "r²SCAN": 15}, "Huang_Rhys_factor": {"HSE06": 12.0, "DD-r²SCAN": 11.0, "HISS": 13.0, "r²SCAN": 9.9}}, {"charge": -2, "net_spin_μB": 0, "structure_in_HSE06": "One Ga lies on a 4-fold site of As, with 4 Ga at 2.37 to 2.41 Å. One N lies on a 4-fold site of As, with 4 Ga at 2.02 to 2.11 Å. Those two atoms are 3.97 Å apart.", "relaxation_energy_eV": {"HSE06": 0.22, "DD-r²SCAN": 0.21, "HISS": 0.27, "r²SCAN": 0.18}, "phonon_energy_meV": {"HSE06": 16, "DD-r²SCAN": 17, "HISS": 20, "r²SCAN": 16}, "Huang_Rhys_factor": {"HSE06": 13.0, "DD-r²SCAN": 12.0, "HISS": 13.0, "r²SCAN": 11.0}}], "electron_capture": {"reaction": "Ga_As–N_As(-1) + e⁻ → Ga_As–N_As(-2)", "centre": "repulsive", "energy_released_eV": {"HSE06": 0.52, "DD-r²SCAN": 0.52, "HISS": 0.75, "r²SCAN": 0.32}, "barrier_on_the_curves_eV": {"HSE06": 0.1, "DD-r²SCAN": 0.11, "HISS": 0.18, "r²SCAN": 0.03}, "Marcus's_barrier_eV": {"HSE06": 0.12, "DD-r²SCAN": 0.14, "HISS": 0.25, "r²SCAN": 0.04}, "emitted_light_eV": {"HSE06": 0.3, "DD-r²SCAN": 0.32, "HISS": 0.48, "r²SCAN": 0.14}, "its_width_at_0_K_eV": {"HSE06": 0.15, "DD-r²SCAN": 0.14, "HISS": 0.18}, "absorbed_light_that_frees_the_carrier_eV": {"HSE06": 0.71, "DD-r²SCAN": 0.71, "HISS": 0.98, "r²SCAN": 0.47}, "direct_multiphonon_cross_section_at_300_K_cm²": {"HSE06": 1.6e-17, "DD-r²SCAN": 9.7e-18, "HISS": 8.3e-19, "r²SCAN": 1.3e-16}, "its_range_among_the_hybrids_in_decades": 1.3, "in_HSE06": {"coupling_eV_per_u½Å": 0.0058, "coupling_taken_at": "Ga_As–N_As(-2)", "Sommerfeld_factor_at_300_K": 0.24, "coefficient_at_300_K_cm³_per_s": 7.8e-10, "cross_section_cm²": {"150 K": 1.6e-18, "450 K": 4.2e-17}, "its_activation_energy_near_300_K_eV": 0.07}}, "hole_capture": {"reaction": "Ga_As–N_As(-2) + h⁺ → Ga_As–N_As(-1)", "centre": "attractive", "energy_released_eV": {"HSE06": 0.83, "DD-r²SCAN": 0.82, "HISS": 0.97, "r²SCAN": 0.64}, "barrier_rests_on_an_extended_curve_in": "HSE06, DD-r²SCAN, HISS and r²SCAN", "barrier_on_the_curves_eV": {"HSE06": 0.65, "DD-r²SCAN": 0.72, "HISS": 0.9, "r²SCAN": 0.48}, "Marcus's_barrier_eV": {"HSE06": 0.47, "DD-r²SCAN": 0.51, "HISS": 0.51, "r²SCAN": 0.34}, "emitted_light_eV": {"HSE06": 0.64, "DD-r²SCAN": 0.64, "HISS": 0.74, "r²SCAN": 0.48}, "its_width_at_0_K_eV": {"HSE06": 0.13, "DD-r²SCAN": 0.12, "HISS": 0.14, "r²SCAN": 0.11}, "absorbed_light_that_frees_the_carrier_eV": {"HSE06": 1.05, "DD-r²SCAN": 1.03, "HISS": 1.24, "r²SCAN": 0.81}, "doubts_on_the_cross_section": "In HSE06 the capture releases over three times its relaxation energy, where one vibration gives far too little, and other routes usually take over. An attractive centre often captures much faster through its hydrogen-like states.", "direct_multiphonon_cross_section_at_300_K_cm²": {"HSE06": 5.2e-21, "DD-r²SCAN": 1.4e-21, "HISS": 1e-22, "r²SCAN": 6.6e-19}, "its_range_among_the_hybrids_in_decades": 1.7, "in_HSE06": {"coupling_eV_per_u½Å": 0.017, "coupling_taken_at": "Ga_As–N_As(-1)", "Sommerfeld_factor_at_300_K": 8.7, "coefficient_at_300_K_cm³_per_s": 8e-14, "cross_section_cm²": {"150 K": 5.1e-24, "450 K": 3.5e-19}, "its_activation_energy_near_300_K_eV": 0.28}}, "agreement_between_methods": {"the_level_lies": {"in the gap's upper half": "HSE06, DD-r²SCAN, HISS and r²SCAN"}, "the_lower_barrier_on_the_curves_is": {"the electron's": "HSE06, DD-r²SCAN, HISS and r²SCAN"}, "the_electron's_capture_is": {"inverted": "HSE06, DD-r²SCAN, HISS and r²SCAN"}, "the_hole's_capture_is": {"inverted": "HSE06, DD-r²SCAN, HISS and r²SCAN"}, "range_of_λ_among_the_hybrids_as_percent_of_its_mean": 27}, "atoms_in_HSE06": {"orbital_that_takes_the_carrier": "By Löwdin's projections at x = 0.5 and one k-point, which can make like atoms differ, it has 22% on Ga1 (mostly p), 16% on Ga8 (mostly p) and 7% on Ga7 (mostly p), and 11% on the half of the atoms that is furthest from the defect.", "bonds_and_near_distances_that_change_most_Å_from_-1_to_-2": ["Ga8–Ga1 2.504 → 2.371", "Ga7–Ga1 2.454 → 2.399", "Ga8–As2 2.438 → 2.486", "Ga5–N1 2.064 → 2.108", "Ga7–As3 2.472 → 2.514", "Ga9–As1 2.491 → 2.455"], "columns": "atom | place at x = 0, in Å from the defect's middle | move to x = 1, in Å | moments at x = 0 and 1, in μB | Bader charges likewise", "nearest_atoms": ["Ga1 | 1.42 0.02 -1.38 | -0.03 -0.01 -0.06 | 0.22 0.00 | -0.03 -0.01", "N1 | -1.42 -0.02 1.38 | 0.01 0.00 -0.01 | 0.00 0.00 | -1.56 -1.56", "Ga2 | -2.57 1.19 2.53 | 0.02 -0.01 -0.02 | 0.00 0.00 | 1.04 1.05", "Ga3 | -2.56 -1.19 0.14 | 0.02 -0.01 -0.01 | 0.00 0.00 | 1.03 1.03", "Ga4 | -0.17 -1.20 2.52 | 0.00 0.00 -0.01 | 0.00 0.00 | 1.03 1.03", "Ga5 | -0.20 1.06 0.11 | 0.08 0.01 -0.01 | 0.04 0.00 | 0.73 0.69", "Ga6 | 2.89 -1.36 -0.10 | -0.04 0.00 -0.05 | 0.01 0.00 | 0.53 0.52", "Ga7 | 2.80 1.35 -2.92 | -0.01 0.06 0.11 | 0.07 0.00 | 0.56 0.53", "Ga8 | 0.04 -1.34 -2.97 | 0.08 -0.03 0.09 | 0.17 0.00 | 0.59 0.52", "As1 | -1.33 -2.71 -1.43 | -0.03 -0.04 -0.02 | 0.06 0.00 | -0.80 -0.82", "As2 | -1.39 0.05 -4.38 | 0.03 -0.06 0.03 | 0.02 0.00 | -0.82 -0.82", "As3 | 4.31 0.02 -4.35 | -0.04 0.03 0.04 | 0.00 0.00 | -0.82 -0.81", "Ga9 | -2.75 -4.17 -2.87 | -0.02 -0.02 0.01 | 0.02 0.00 | 0.80 0.81"]}, "curves_in_HSE06": {"columns": "x | Q in u½Å | the cell's energy in eV above its own minimum, of Ga_As–N_As(-1) | of Ga_As–N_As(-2). Brackets mark a point that the curve leaves out, as one charge's electrons are changing their state there or before it, and a dash one that wasn't obtained.", "points": ["-3.92 | -10.08 | 2.579 | (3.779)", "-2.84 | -7.29 | 1.389 | (2.594)", "-1.84 | -4.71 | 0.593 | 1.503", "-0.88 | -2.27 | 0.139 | 0.691", "0.00 | 0.00 | 0.000 | 0.202", "0.25 | 0.64 | 0.011 | 0.115", "0.50 | 1.28 | 0.045 | 0.052", "0.75 | 1.93 | 0.102 | 0.013", "1.00 | 2.57 | 0.180 | 0.000", "1.82 | 4.68 | (0.554) | 0.147", "2.65 | 6.81 | – | 0.611", "3.47 | 8.93 | – | 1.409", "4.33 | 11.12 | – | 2.605"]}, "host_crystal": {"primitive_cell_Å": ["2.8340 -2.8341 0.0000", "-2.8340 0.0000 -2.8340", "2.8340 2.8341 0.0000"], "supercell_matrix": [[3, 6, 3], [3, 0, 3], [3, 0, -3]], "nearest_image_Å": 17, "means_over_directions_in_r²SCAN": {"optical_permittivity": 11.67, "static_permittivity": 13.6, "mean_longitudinal_optical_phonon_meV": 36}, "masses_of_one_band_and_valley_in_HSE06": {"electron": {"density_of_states": 0.061, "harmonic_mean": 0.061}, "hole": {"density_of_states": 0.58, "harmonic_mean": 0.13}}}, "notes_on_the_results": {"notes_with_values_in_HSE06_unless_they_name_another_method": ["In this host bonds that should be equal can come out slightly unequal. "]}, "run_times": ["HSE06 relaxation and search for lower electronic states in our DFT code, 3 runs (216 atoms): 46 to 54 s each on one H100.", "HSE06 in our DFT code: both charges' relaxations, the points of both curves, and the searches for lower electronic states (216 atoms): 444 s on one H100.", "HSE06 relaxation of the perfect supercell, and band edges in the primitive cell, in our DFT code (216 atoms): 14 s on one H200.", "HSE06 electron–phonon couplings with the band edges in our DFT code (216 atoms): 483 s on one H100.", "DD-r²SCAN in our DFT code: both charges' relaxations, the points of both curves, and the searches for lower electronic states (216 atoms): 543 s on one H100.", "DD-r²SCAN relaxation of the perfect supercell, and band edges in the primitive cell, in our DFT code (216 atoms): 17 s on one H100.", "HISS in our DFT code: both charges' relaxations, the points of both curves, and the searches for lower electronic states (216 atoms): 547 s on one H100.", "HISS relaxation of the perfect supercell, and band edges in the primitive cell, in our DFT code (216 atoms): 37 s on one H100.", "r²SCAN in our DFT code: both charges' relaxations, the points of both curves, and the searches for lower electronic states (216 atoms): 2,941 s on 32 vCPUs (AMD EPYC 9755).", "r²SCAN relaxation of the perfect supercell, and band edges in the primitive cell, in our DFT code (216 atoms): 69 s on 32 vCPUs (AMD EPYC 9755)."]}